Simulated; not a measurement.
{"formula": "Te", "space_group": "P3_121", "property": "a dopant's or impurity's charge states, levels and formation energy", "of": {"defect": "Ge on Te's site"}, "series": ["Guests on Te's site in Te (P3_121)", "Ge on Te's site in different crystals"], "results": {"r²SCAN+rVV10": {"method": {"name": "r²SCAN+rVV10 supercell at one k-point, searched from several starting structures in PBEsol, corrected for its size, and set against HSE06's band edges", "program": "VASP 6.6.1 for the supercells and the alignment of the band edges, and our DFT code for the host's permittivities, gap in HSE06 and competing phases, with our own scripts for the search, the relaxations and the size correction", "known_error": "As it's run here, against 16 measured levels of s and p elements on a site (12 in Si or Ge), this method was 0.09 eV off on average, or 7% of the gap (34% at worst), where guessing mid-gap is 31% off. That passed our mark. It gave no value for 2 more. For impurities of all sorts it missed our pass mark in Ge, since it lacked over a fifth of the levels and it often mistook the change from one guest to another: 29 levels were 24% of the gap off on average, and mostly too high. The tests of the method as it's run here weren't blind: the calculation, and our rules for which values count, were refined after results on those cases had been seen, though nothing was fitted to them. Formation energies were checked only for 8 interstitial 3d metals in Si, and were 0.43 eV (16%) from measured ones on average, and mostly too low.", "formation_energies": "They are VASP's, all raised by 0.05 eV, which is our DFT code's difference from it on single points at a charge of −2, each with its own elements. That is because VASP's PAW files here are lighter."}, "values": {"host_band_gap_in_HSE06_eV": 0.61, "stable_charges": [0, -1, -2], "further_charges_may_be_stable": true, "transition_levels": [{"charges": "0/-1", "rests_on": "a hydrogen-like model with r²SCAN's band mass", "above_valence_band_eV": 0.0, "below_conduction_band_eV": 0.61, "kind": "shallow acceptor"}, {"charges": "-1/-2", "rests_on": "a hydrogen-like model with r²SCAN's band mass", "above_valence_band_eV": 0.01, "below_conduction_band_eV": 0.6, "kind": "shallow acceptor"}], "formation_energy_with_fermi_level_at_valence_band_top_eV": {"0": 1.37, "-1": 1.37, "-2": 1.38}, "formation_energy_with_fermi_level_in_mid_gap_eV": 0.77, "growth_for_these_energies": {"favours_the_defect": "most", "chemical_potentials_from_elements_at_0_K_eV": {"Ge": -0.13, "Te": 0.0}, "in_equilibrium_with": ["solid GeTe from Alexandria"]}}, "bader_charges": {"method": "Bader's partition of r²SCAN+rVV10's density in our DFT code, on VASP's structures and spins, in units of e. They are usually much smaller than formal charges.", "by_the_cell's_charge": {"−2": {"guest": 0.26, "atom_that_it_replaces": 0.02, "nearest_neighbours": [{"element": "Te", "count": 4, "mean_charge": -0.15, "in_the_perfect_crystal": -0.01}]}}}, "second_code": {"method": "Our DFT code repeated the stable states in r²SCAN+rVV10 as single points on VASP's structures and spins, with its own PAW files and its own energies of the elements. It then searched each for a lower electronic state, with the spin free and the atoms held. The structures, the band edges, any change in a larger supercell and any hydrogen-like estimate are taken from the first calculation, so those aren't checked.", "formation_energy_from_the_elements_in_mid_gap": {"VASP_eV": 0.58, "dft_eV": 0.64, "difference_as_percent": 8.7}, "search_by_charge": {"−2": "It found no state more than 0.05 eV lower."}}}, "HSE06": {"method": {"name": "HSE06 supercell at one k-point, with the atoms relaxed from where r²SCAN+rVV10 left them after a search in PBEsol, and corrected for its size", "program": "Our DFT code, after the semilocal runs in VASP 6.6.1, with our own scripts for the search, the relaxations and the size correction", "known_error": "As it's run here, against 18 measured levels of s and p elements on a site (13 in Si or Ge), this method was 0.08 eV off on average, or 9% of the gap (36% at worst), and mostly too high, where guessing mid-gap is 32% off. That passed our mark. For impurities of all sorts it missed our pass mark in Ge, since it lacked over a fifth of the levels and it often mistook the change from one guest to another: 30 levels were 24% of the gap off on average, and mostly too high. The tests of the method as it's run here weren't blind: the calculation, and our rules for which values count, were refined after results on those cases had been seen, though nothing was fitted to them."}, "values": {"host_band_gap_eV": 0.61, "stable_charges": [0, -1, -2], "further_charges_may_be_stable": true, "transition_levels": [{"charges": "0/-1", "above_valence_band_eV": null, "below_conduction_band_eV": null}, {"charges": "-1/-2", "above_valence_band_eV": 0.04, "below_conduction_band_eV": 0.58, "doubt": "Its hole may be widely spread, which in so small a cell makes it too deep"}]}}, "DD-RSH-CAM": {"method": {"name": "DD-RSH-CAM supercell at one k-point, with the atoms relaxed from where r²SCAN+rVV10 left them after a search in PBEsol, and corrected for its size", "program": "Our DFT code, after the semilocal runs in VASP 6.6.1, with our own scripts for the search, the relaxations and the size correction", "known_error": "As it's run here, against 16 measured levels of s and p elements on a site (13 in Si or Ge), this method was 0.10 eV off on average, or 10% of the gap (42% at worst), and mostly too high, where guessing mid-gap is 31% off. That passed our mark. It gave no value for 2 more. For impurities of all sorts it missed our pass mark in Ge, since it lacked over a fifth of the levels and it often mistook the change from one guest to another: 30 levels were 23% of the gap off on average, and mostly too high. The tests of the method as it's run here weren't blind: the calculation, and our rules for which values count, were refined after results on those cases had been seen, though nothing was fitted to them."}, "values": {"host_band_gap_eV": 0.41, "stable_charges": [0, -1, -2], "further_charges_may_be_stable": true, "transition_levels": [{"charges": "0/-1", "rests_on": "a hydrogen-like model with r²SCAN's band mass", "above_valence_band_eV": 0.0, "below_conduction_band_eV": 0.41, "kind": "shallow acceptor"}, {"charges": "-1/-2", "rests_on": "a hydrogen-like model with r²SCAN's band mass", "above_valence_band_eV": 0.0, "below_conduction_band_eV": 0.41, "kind": "shallow acceptor"}]}}}, "agreement": "The functionals r²SCAN+rVV10, HSE06 and DD-RSH-CAM agree that this defect can turn negative (an acceptor level), and that it is stable at a charge of 0, −1 and −2. A level counts here however deep it is, and needn't dope the crystal. Further charges may be stable in each. Of the levels that can be compared, (−1/−2) differs most: r²SCAN+rVV10, HSE06 and DD-RSH-CAM put it 2%, 7% and 0% of the way up their gaps, and differ by 7% of the gap. In r²SCAN+rVV10 and DD-RSH-CAM it is taken as shallow, with a hydrogen-like model's depth. Levels that aren't settled in HSE06 are left out of this comparison, and may differ more. These results aren't independent: the hybrids start from r²SCAN+rVV10's structures and spins, or from each other's, and try no other charge, and r²SCAN+rVV10 takes HSE06's band edges.", "formation_energy_from_the_elements_in_mid_gap": {"about": "The guest comes from its element at 0 K, and any atom that it replaces returns to its own, so no compound limits their chemical potentials. The Fermi level is in the middle of HSE06's gap, and each method has its own lowest charge there. The elements have r²SCAN's structures and magnetic orders in each method, but for weak moments and moves worth under 0.05 eV, and any change that r²SCAN found in a larger supercell is added in each. Unless it's noted otherwise, the r²SCAN and rev-vdW-DF2 values are VASP's, shifted by our DFT code's difference from it on single points in r²SCAN. The HSE06 value comes from the same code and supercells as its levels, with no dispersion forces. The rev-vdW-DF2 value comes from single points in VASP on r²SCAN's structures and spins, at each charge within 0.5 eV of the lowest in r²SCAN. HSE06's and rev-vdW-DF2's formation energies haven't been checked against measurements.", "r²SCAN+rVV10": {"program": "VASP, shifted towards our DFT code", "charge": -2, "energy_eV": 0.64}, "HSE06": {"program": "our DFT code", "charge": -2, "energy_eV": 0.61, "by_charge_with_fermi_level_at_valence_band_top_eV": {"−1": 1.18, "−2": 1.22}}, "rev-vdW-DF2": {"program": "VASP, shifted towards our DFT code", "charge": -2, "energy_eV": 0.47}, "agreement": {"on_the_sign": "they agree", "spread_eV": 0.17, "spread_as_percent_of_the_mean_size": 30}}, "explaining_quantities": {"about": "These are for the first supercell, and the charges that came out stable, except those whose energy is only an estimate. Each functional relaxes from the last one's structure, and stops once it's predicted to gain under 8 meV more (16 in r²SCAN, after its first step), so distances may be a few hundredths of an Å off its own minimum, or still the last one's. One k-point can split bonds that should be equal, by as much as 6% for a soft centre in a narrow gap, and so a splitting of that size doesn't show a real distortion. A guest's move off its site may be false too. Orbitals are Kohn–Sham ones at the supercell's one k-point, which misses the band edges, and count from that functional's own valence-band top with no correction for the cell's charge, so they aren't transition levels. The nearest atoms needn't all be bonded.", "host_band_edges_on_r²SCAN+rVV10's_structure_with_the_mean_potentials_aligned": {"r²SCAN+rVV10": {"valence_band_top_eV": 0.0, "conduction_band_bottom_eV": 0.29}, "HSE06": {"valence_band_top_eV": -0.22, "conduction_band_bottom_eV": 0.39}}, "host_static_permittivity_in_r²SCAN_principal_values": [36.9, 36.9, 52.2], "r²SCAN+rVV10": {"moments_and_shares": "within VASP's atomic spheres", "nearest_atoms_of_the_replaced_atom_Å": {"Te": [2.82, 2.87, 3.46, 3.48, 3.5, 3.5]}, "by_charge": {"-2": {"nearest_atoms_Å": {"Te": [2.76, 2.78, 2.95, 2.96, 3.37, 3.4]}, "guest_off_its_site_Å": 0.15, "largest_move_of_a_host_atom_Å": 0.5, "the_cell's_moment_μB": 0, "highest_filled_orbital": {"eV": -0.2, "percent_on_the_guest": 8}, "lowest_empty_orbital": {"eV": 0.64, "percent_on_the_guest": 3}}}}, "HSE06": {"moments_and_shares": "Hirshfeld's and Voronoi's, in our DFT code", "nearest_atoms_of_the_replaced_atom_Å": {"Te": [2.79, 2.83]}, "by_charge": {"-1": {"nearest_atoms_Å": {"Te": [2.72, 2.75, 2.96, 3.03]}, "guest_off_its_site_Å": 0.12, "largest_move_of_a_host_atom_Å": 0.49, "the_cell's_moment_μB": 1, "moment_on_the_guest_μB": 0.1, "highest_filled_orbital": {"eV": -0.27, "percent_on_the_guest": 7}, "lowest_empty_orbital": {"eV": 0.07, "percent_on_the_guest": 10}}, "-2": {"nearest_atoms_Å": {"Te": [2.75, 2.77, 2.94, 2.94, 3.39, 3.41]}, "guest_off_its_site_Å": 0.16, "largest_move_of_a_host_atom_Å": 0.54, "the_cell's_moment_μB": 0, "highest_filled_orbital": {"eV": -0.18, "percent_on_the_guest": 8}, "lowest_empty_orbital": {"eV": 1.11, "percent_on_the_guest": 3}}}}, "DD-RSH-CAM": {"moments_and_shares": "Hirshfeld's and Voronoi's, in our DFT code", "nearest_atoms_of_the_replaced_atom_Å": {"Te": [2.81, 2.86, 3.47, 3.49, 3.51, 3.51]}, "by_charge": {"-2": {"nearest_atoms_Å": {"Te": [2.76, 2.78, 2.95, 2.96, 3.38, 3.4]}, "guest_off_its_site_Å": 0.15, "largest_move_of_a_host_atom_Å": 0.51, "the_cell's_moment_μB": 0, "highest_filled_orbital": {"eV": -0.2, "percent_on_the_guest": 8}, "lowest_empty_orbital": {"eV": 0.82, "percent_on_the_guest": 3}}}}}, "structure": {"host": {"relaxed_in": "r²SCAN+rVV10", "relaxed_by": "our DFT code", "cell": {"a": 4.472, "c": 5.946}, "sites": [["Te", "3a", 0.2642, 0, "1/3"]], "starting_structure": "a measured one from the Crystallography Open Database"}, "defect_in_r²SCAN+rVV10": {"supercell_vectors_Å": [[-13.417, 0.0, 0.0], [-6.708, -11.619, 0.0], [-6.708, 3.873, 11.891]], "the_16_nearest_atoms_from_the_guest_by_charge_Å": {"-2": [["Te", -1.78, 1.01, 1.84], ["Te", -1.78, -1.06, -1.85], ["Te", 0.26, 2.39, -1.71], ["Te", 0.31, -2.43, 1.65], ["Te", 2.57, 1.04, 1.92], ["Te", 2.53, -1.07, -2.0], ["Te", 2.05, 3.77, 0.03], ["Te", 2.07, -3.76, -0.07], ["Te", 4.33, 0.0, -0.02], ["Te", -4.48, 0.0, 0.0], ["Te", -1.88, 0.96, -3.95], ["Te", -1.9, -1.03, 3.93], ["Te", -2.39, 3.9, 0.03], ["Te", -2.39, -3.91, -0.03], ["Te", 2.49, -1.1, 3.91], ["Te", 0.26, 2.72, 3.96]]}}}, "notes": {"on all the methods": ["Charges from 0 to −2 were calculated, in a supercell of 54 atoms whose images lie 13.4 Å apart. There, at one mean-value k-point, away from Γ, VASP relaxed 35 defect structures with PBEsol, and then, with r²SCAN+rVV10, the best at each charge that the defect held. A relaxation stops, often at its first step in the second functional, once it is predicted to gain under 4 meV more in the first or 8 meV in the second (16 after its first step), and that gain is counted. One that runs out of steps may have up to 50 meV left. The size correction (after Kumagai and Oba) uses a static permittivity of 37 to 52 by axis. Across a direct gap of only 0.37 eV that permittivity may be too large, and so the correction too small. It may also be unconverged. Of the structures in PBEsol, 20 began from random distortions, at charges of 0, −1 and −2. Where PBEsol left other forms near the best there, the lowest few were relaxed in r²SCAN+rVV10 too. Last, two in PBEsol began from the best structure of a nearby charge. That stage, with its finds carried to nearby charges, lowered the first supercell's own state by 0.26 eV at 0.", "With r²SCAN+rVV10, VASP also ran the states that are stable or nearly so in a larger supercell, of 117 atoms whose images lie 17.2 Å apart, but at a charge of 0, a carrier that was held in the first cell didn't stay localised there by our test, which can be too strict. So they all keep the first cell's energies, of which that state's is less sure than usual.", "Only the nearest neighbours are listed, so longer bonds may be left out.", "Every value leaves out spin–orbit coupling, which in r²SCAN+rVV10 narrows the host's gap by 0.18 eV (56%).", "The host was relaxed with its symmetry kept. On a coarser k-mesh that both codes took, VASP's gap with the supercell's PAW files differs from our DFT code's in HSE06 by −0.056 eV (−9.1%), and in DD-RSH-CAM by −0.037 eV (−9.0%). The conduction-band bottom is set by our DFT code's gap, so depths below it from VASP's cells would change by as much against VASP's own.", "DD-RSH-CAM's share of exact exchange comes from the electronic permittivity in r²SCAN, and wasn't made self-consistent. Fitted to the screening in the random-phase approximation on r²SCAN's bands, its inverse range is 1.17 Å⁻¹.", "Spin–orbit coupling closes the host's gap in r²SCAN, or nearly does, and may invert its bands, so that gap's change may understate how far the edges move.", "The search can still miss a lower structure. In 91 settled defects of a random sample, twelve further random starting structures at each charge that they held lowered the least energy at some Fermi level by over 0.1 eV in 11, in r²SCAN's first supercell. The median of those falls was 0.4 eV (17% of the gap), and the largest 1.9 eV. Counting unstable charges too, 27 of 424 states fell by over 0.1 eV. This record's values include no such further random structures.", "At a charge of 0, the stage with random starts replaced the search's earlier state, for a gain of under 0.5 eV. That earlier state didn't go on to any larger supercell or hybrid, where it could be the lower. ", "These energies are the first supercell's alone, at one k-point. ", "To scale any error here, 0.1 eV is 16% of this crystal's gap in HSE06. The tests and other runs of ours that the methods' notes cite mostly used earlier builds of the programs."], "on r²SCAN+rVV10": ["Aligned by the mean electrostatic potential, HSE06's valence-band top lies 0.22 eV below r²SCAN+rVV10's, and its conduction-band bottom 0.10 eV above r²SCAN+rVV10's, whose gap is 0.29 eV with the supercell's settings. Unless it is said below, a deep level stays put while those edges move, so its depth changes by that edge's shift.", "The level (0/−1) is shallow: no deeper state of its hole was found by a search that began in PBEsol, and a hydrogen-like model with a calculated band mass of 0.23 free-electron masses binds it by under 0.01 eV. The level (−1/−2) is shallow: no deeper state of its hole was found by a search that began in PBEsol, and a hydrogen-like model with a calculated band mass of 0.23 free-electron masses binds it by under 0.01 eV.", "At a charge of −2, it has 4 Te at 2.76 to 2.96 Å, where Te had 2 Te at 2.85 Å.", "At a charge of 0 it or the atoms near it can rearrange, but the best such structure that was found misses being stable by 0.01 eV where it comes nearest: it has 4 Te at 2.71 to 2.99 Å, where Te had 2 Te at 2.85 Å (of which 1 Te is now 3.95 Å away), and lies 0.6 Å off the site.", "No run was made at a positive charge, since the search stops where PBEsol shows no level of the defect's own for more holes, so such a state isn't ruled out.", "The chemical potentials rest on energies at 0 K in r²SCAN+rVV10, by our DFT code, of the elements, the host and any competing phases, each relaxed within its symmetry and searched for lower magnetic states in small cells. Those phases were picked from lists of known and predicted crystals by earlier calculations and learned potentials' estimates, so one may have been missed. Unmeasured cells that seem to be only the host with a little of the guest weren't counted."], "on HSE06": ["Our DFT code then relaxed the perfect cell and three of the defect's structures in HSE06, on the same lattice but without dispersion forces. The perfect cell's atoms moved by up to 0.03 Å, which gained 0.22 eV, and the defect's structures were given the same moves beforehand. The valence-band top and the gap of 0.61 eV are HSE06's by our DFT code for the crystal's own cell, whose atoms were relaxed likewise, but on a k-mesh and with its symmetry kept. That hardly changed the gap.", "A carrier is widely spread in the hybrid. In so small a cell such a hole's exchange with itself and the size correction tend to make its level too deep, and it may really be shallow.", "At each structure's end our DFT code searched for a lower electronic state, with the net spin free. The atoms were held in that search, so it can miss a state that is lower only once they have moved. For the states that count it found none more than 0.03 eV lower.", "As the Fermi level rises through the gap, the defect's charge goes from 0 to −1, then −2. (0/−1) isn't settled: at a charge of 0, a further hole may well be held like the one before it, but this method can't show by how much. (−1/−2) lies 0.04 eV above the valence-band top and 0.58 eV below the conduction-band bottom. It isn't known whether the defect can turn positive.", "Counting from the valence-band top, the study from r²SCAN+rVV10's energies, in the same gap, has (0/−1) shallow, under 0.01 eV from the valence-band top by a hydrogen-like model; (−1/−2) shallow, under 0.01 eV from the valence-band top by a hydrogen-like model.", "At a charge of −2, it has 4 Te at 2.75 to 2.94 Å, where Te had 2 Te at 2.81 Å. At a charge of −1, with one unpaired electron and 52% of the atoms' spin on four Te and one Ge, it has 4 Te at 2.72 to 3.03 Å, where Te had 2 Te at 2.81 Å.", "At a charge of 0 it can rearrange, but the best such structure that was found misses being stable by 0.10 eV where it comes nearest: it has 4 Te at 2.70 to 2.99 Å, where Te had 2 Te at 2.81 Å (of which 1 Te is now 4.06 Å away), and lies 0.6 Å off the site, and 2 Te atoms have moved 0.7 Å off their sites.", "The defect's own relaxation in HSE06 gained 0.06 eV at 0, 0.02 eV at −1 and 0.03 eV at −2. At a charge of −1 a carrier has a wide orbital, which in so small a cell gains up to 0.07 eV too much by exchange with itself, so it may be bound that much less.", "These further numbers aren't settled. By HSE06's own states, at 0, −1 and −2, (0/−1) lies 0.10 eV inside the valence band. The energy of so spread a hole depends on the cell. At its one k-point, the perfect crystal's highest filled level lies 0.34 eV below the valence-band top, and the hole gains up to 0.07 eV by exchange with itself."], "on DD-RSH-CAM": ["Our DFT code then relaxed the perfect cell and three of the defect's structures in DD-RSH-CAM, on the same lattice but without dispersion forces. The perfect cell's atoms moved by up to 0.01 Å, which gained 0.02 eV, and the defect's structures were given the same moves beforehand. The valence-band top and the gap of 0.41 eV are DD-RSH-CAM's by our DFT code for the crystal's own cell, whose atoms were relaxed likewise, but on a k-mesh and with its symmetry kept. That hardly changed the gap. DD-RSH-CAM's share of exact exchange falls from 100% at short range to 3% at long range, which is the inverse of the crystal's electronic permittivity, and is half way between at 0.4 Å.", "At each structure's end our DFT code searched for a lower electronic state, with the net spin free. The atoms were held in that search, so it can miss a state that is lower only once they have moved. For the states that count it found none more than 0.03 eV lower.", "As the Fermi level rises through the gap, the defect's charge goes from 0 to −1, then −2. (0/−1) is shallow: no deeper state of its hole was found, and a hydrogen-like model with a calculated band mass of 0.23 free-electron masses binds it by under 0.01 eV. (−1/−2) is shallow: no deeper state of its hole was found, and a hydrogen-like model with a calculated band mass of 0.23 free-electron masses binds it by under 0.01 eV. No positive state was found to be stable in the gap.", "Counting from the valence-band top, the study from r²SCAN+rVV10's energies, in HSE06's gap of 0.6 eV, has (0/−1) shallow, under 0.01 eV from the valence-band top by a hydrogen-like model; (−1/−2) shallow, under 0.01 eV from the valence-band top by a hydrogen-like model.", "At a charge of −2, it has 4 Te at 2.76 to 2.96 Å, where Te had 2 Te at 2.84 Å.", "At a charge of 0 it can rearrange, but the best such structure that was found misses being stable by 0.26 eV where it comes nearest: it has 4 Te at 2.72 to 2.99 Å, where Te had 2 Te at 2.84 Å (of which 1 Te is now 3.98 Å away), and lies 0.6 Å off the site.", "The defect's own relaxation in DD-RSH-CAM gained 0.02 eV at 0, 0.01 eV at −1 and 0.01 eV at −2.", "No run was made at a positive charge, since the search stops where PBEsol shows no level of the defect's own for more holes, so such a state isn't ruled out.", "A shallow level's depth isn't the hybrid's own, since the model takes the mass and permittivity that the study in r²SCAN used."]}, "run_times": ["HSE06 single point, with a search for lower states, in our DFT code (54 atoms): 252 s on 8 vCPUs (AMD EPYC).", "HSE06 relaxation, with a search for lower states, in our DFT code, 4 runs (54 atoms): 160 to 1,010 s each on 8 vCPUs (AMD EPYC, Intel Xeon).", "HSE06 band edges of the host in our DFT code (3 atoms): 9 s on 16 vCPUs (AMD EPYC).", "HSE06 relaxation of the host's own cell in our DFT code (3 atoms): 12 s on 8 vCPUs (AMD EPYC).", "HSE06 band edges of the host in our DFT code (3 atoms): 63 s on 8 vCPUs (Intel Xeon).", "DD-RSH-CAM single point, with a search for lower states, in our DFT code (54 atoms): 243 s on 8 vCPUs (AMD EPYC).", "DD-RSH-CAM relaxation, with a search for lower states, in our DFT code, 4 runs (54 atoms): 185 to 961 s each on 8 vCPUs (AMD EPYC).", "DD-RSH-CAM band edges of the host in our DFT code (3 atoms): 8 s on 16 vCPUs (AMD EPYC).", "DD-RSH-CAM relaxation of the host's own cell in our DFT code (3 atoms): 31 s on 8 vCPUs (Intel Xeon).", "DD-RSH-CAM band edges of the host in our DFT code (3 atoms): 37 s on 8 vCPUs (AMD EPYC).", "HSE06 single point of a reference in our DFT code, 2 runs (2 to 3 atoms): 16 to 22 s each on 8 vCPUs (AMD EPYC).", "r²SCAN+rVV10 single point, with a search for lower states, in our DFT code, 2 runs (54 atoms): 62 to 306 s each on 8 vCPUs (AMD EPYC, Intel Xeon).", "r²SCAN+rVV10 single point of a reference in our DFT code, 2 runs (2 to 3 atoms): 5 to 9 s each on 8 vCPUs (Intel Xeon)."]}